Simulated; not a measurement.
{"formula": "FrYbS2", "space_group": "R-3m", "property": "magnetic ground state among collinear orders", "method": {"name": "r²SCAN+rVV10", "program": "dft", "known_error": "On compounds of Ce, Yb and the actinides in our tests, it told rightly whether a magnet has a net moment or is an antiferromagnet in 29 of 41, and gave moments to 30 of 43 that have no magnetic order."}, "notes": ["The moments are spins alone, and a site's is that within a sphere whose radius is about 0.4 of its atom's shortest bond.", "The values with spin–orbit coupling rest on a further run, with no atom moved and the spins started along c. All the others leave it out.", "Nearly all the compounds of Fr from which the hull is built are copies of like elements' compounds, so a missing competing phase is likelier than usual.", "r²SCAN binds trivalent Yb too weakly, by about 0.6 eV for each Yb atom beyond its usual error, and divalent YbCl₂ by 0.4, in our tests against measurement. It also puts Yb's filled 4f levels too high, which narrows the gap of a compound of divalent Yb or closes it.", "r²SCAN+rVV10 can give a metal moments that are too large, or that the real one lacks, and can choose the wrong order."], "caution": "Some of these results are doubtful; see the notes after them.", "values": {"magnetic_order": "antiferromagnetic", "kind_of_order_is_decided_in_this_method": true, "net_moment_μB_per_formula_unit": 0.0, "site_moments_μB": {"Yb": [0.76, -0.76]}, "with_spin_orbit": {"sizes_of_spin_moments_μB": {"Yb": 0.67}}, "without_it_on_the_same_k_points": {"sizes_of_spin_moments_μB": {"Yb": 0.76}}, "list_of_orders": [{"order": "the ground state's order (spins opposed in 2/3 of the Yb–Yb pairs at 4.06 Å, 2/3 at 7.03 Å and 1/3 at 8.40 Å)", "energy_meV_per_magnetic_atom": -8.1}, {"order": "spins opposed in 2/3 of the Yb–Yb pairs at 4.06 Å, 1/3 at 7.03 Å and 1/3 at 8.40 Å", "energy_meV_per_magnetic_atom": -7.9}, {"order": "spins opposed in 2/3 of the Yb–Yb pairs at 4.06 Å, 2/3 at 7.03 Å and 2/3 at 8.40 Å", "energy_meV_per_magnetic_atom": -7.7}, {"order": "spins opposed in none of the Yb–Yb pairs at 4.06 Å, none at 7.03 Å and all at 8.40 Å", "energy_meV_per_magnetic_atom": -1.0}, {"order": "parallel spins", "energy_meV_per_magnetic_atom": 0}]}, "structure": {"cell": {"a": 4.056, "c": 24.206}, "sites": [["Fr", "3a", 0, 0, 0], ["Yb", "3b", 0, 0, 0.5], ["S", "6c", 0, 0, 0.2248]], "relaxed_in": "r²SCAN+rVV10", "starting_structure": "a guess, made by putting other elements into another crystal's structure, with its cell estimated from like compounds, by learned potentials and a fit to DFT's volumes"}, "ground_state": {"method": "r²SCAN+rVV10", "program": "dft", "energy_above_hull_meV_per_atom": 0}, "notes_on_the_results": {"notes": ["By their coarse meshes of k-points, the list's energies can be several meV off.", "Spins are opposed in 2/3 of the Yb–Yb pairs at 4.06 Å. The spins form alternating (101) layers, 3.5 Å apart.", "This is the lowest state found from ten collinear starts. The list's distances and energies, per Yb, are from rougher runs with fewer k-points, on the structure relaxed from parallel spins. With the full k-points, and relaxed only where that promised a gain, this state lies 8.3 meV per Yb below parallel spins. Relaxing this order promised next to no gain, so its structure is the one to which the parallel start relaxed. The list leaves out the state without moments, which lies at +262.", "With an open 4f shell on Yb, the crystal may really have a gap: in our tests r²SCAN left none in NaYbS₂, to which HSE06 gave 2.2 eV.", "Spin–orbit coupling takes the ground state's density of states at the Fermi level from 0.37 to 1.09 per eV per atom. So large a change may come from a sharp peak, and is then unreliable."]}}